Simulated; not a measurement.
{"formula": "PbS", "space_group": "Fm-3m", "property": "the optical frequencies, with the atoms that move in each", "method": {"name": "lattice dynamics at Γ, starting from the crystal as relaxed in vdW-DF3-opt2", "program": "VASP 6.6.1", "run_in": "vdW-DF3-opt2", "as_run": ["VASP calculated the vibrations at Γ from displacements in vdW-DF3-opt2, for the relaxed crystal."], "in_general": "The harmonic frequencies at the zone centre of the primitive cell are calculated in the ground state's own method and magnetic order, for a metal or an insulator. They leave out the longitudinal shift, anharmonicity and the rest of the zone, so they can't show that a crystal is stable. Against 15 or more crystals' measurements, r²SCAN's and HSE06's highest frequency was typically 2 or 3% off, more if soft. Our DFT code gives the force constants, or VASP the forces on displaced atoms, from which our own scripts take them. The scripts impose the crystal's symmetry and the acoustic sum rule, and find the modes."}, "notes": ["VASP calculated the vibrations at Γ from displacements in vdW-DF3-opt2, for the relaxed crystal."], "structure": {"cell": {"a": 5.954}, "sites": [["Pb", "4a", 0, 0, 0], ["S", "4b", 0.5, 0.5, 0.5]], "relaxed_in": "vdW-DF3-opt2", "starting_structure": "a measured one from the Crystallography Open Database"}, "values": {"lowest_optical_vibration_at_Γ_in_cm⁻¹": 69, "highest_vibration_at_Γ_without_the_longitudinal_shift_in_cm⁻¹": 69}, "notes_on_the_results": {"notes": ["Optical vibrations at Γ in cm⁻¹: 69 (×3). Its kinetic energy is 87% S and 13% Pb. In a polar crystal these are the transverse frequencies.", "Each element's frequency in cm⁻¹, if one of its atoms moved in every primitive cell, all in step, with the other atoms held, as a root mean square over sites and directions: Pb 25 and S 64. The root mean square of all the frequencies at Γ, with the three acoustic ones as zero, is 49 cm⁻¹."]}, "run_times": {"this_calculation": ["VASP, vdW-DF3-opt2 forces in one displaced cell for Γ phonons, 2 runs (2 atoms, 9×9×9 k-mesh): 31 to 36 s each on 16 vCPUs."]}}